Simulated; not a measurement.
{"formula": "BaPd(PO4)2", "space_group": "C2/m", "property": "point defect", "of": {"defect": "Cr on Pd's site"}, "method": {"name": "r²SCAN supercell at one k-point, searched from several starting structures in PBEsol, relaxed in VASP, given its energies by single points in our DFT code, corrected for its size, and set against HSE06's band edges", "program": "VASP 6.6.1 for the supercells' structures, with our DFT code for their energies, our DFT code for the band edges and the permittivity, and pydefect 0.10.1 for the correction", "known_error": "Twenty-nine levels of Ti to Cu, nearly all in tetrahedral semiconductors, were 0.2 eV from measured ones on average, but both in gaps of over 3.5 eV were 0.8 too high; formation energies were 0.5 eV off for Schottky and Frenkel pairs, nearly all in halides, and a like calculation of neutral oxygen vacancies was 0.8 eV off. All those tests but the oxygen vacancies' had VASP's energies for the supercells, and not our DFT code's. The cells weren't relaxed again in our DFT code, which would usually change the energies only slightly. A capture's relaxation and emission peak are more sensitive to that."}, "notes": ["Charges from +2 to −2 were calculated, in a supercell of 96 atoms whose images lie 10.6 Å apart. There, at one mean-value k-point, away from Γ, VASP relaxed 33 defect structures with PBEsol, and then, with r²SCAN, the best at each charge that the defect held. A relaxation stops, often at its first step in the second functional, once it is predicted to gain under 4 meV more in the first or 8 meV in the second, and that gain is counted. One that runs out of steps may have up to 50 meV left. The size correction (after Kumagai and Oba) uses a static permittivity of 7.2 to 12.8 by axis.", "The remaining notes are on the crystal's structure and ground state.", "In our tests on compounds of Rh, Ir, Pd, Pt or Au with oxygen or a halogen, the gap in r²SCAN was typically 30 to 50% narrower than HSE06's, which may itself be too wide."], "caution": "Some of these results are doubtful; see the notes after them.", "structure": {"cell": {"a": 7.972, "b": 5.216, "c": 7.779, "beta": 95.59}, "sites": [["Ba", "2a", 0, 0, 0], ["Pd", "2c", 0, 0, 0.5], ["P", "4i", 0.3747, 0, 0.6963], ["O", "4i", 0.2471, 0, 0.5371], ["O", "4i", 0.3152, 0, 0.8753], ["O", "8j", 0.0098, 0.2577, 0.3118]], "relaxed_in": "r²SCAN", "starting_structure": "a calculated one from the Open Quantum Materials Database"}, "values": {"host_band_gap_eV": 2.6, "stable_charges": [1, 0, -1], "further_charges_may_be_stable": true, "transition_levels": [{"charges": "+1/0", "above_valence_band_eV": 0.89, "below_conduction_band_eV": 1.71}, {"charges": "0/-1", "above_valence_band_eV": 1.89, "below_conduction_band_eV": 0.71}], "formation_energy_with_fermi_level_at_valence_band_top_eV": {"+2": -0.81, "+1": -0.85, "0": 0.04, "-1": 1.93}, "formation_energy_with_fermi_level_in_mid_gap_eV": 0.04, "growth_for_these_energies": {"chemical_potentials_from_elements_at_0_K_eV": {"Cr": -6.8, "Pd": -1.33}, "in_equilibrium_with": ["solid BaPdP₂O₇ from the Materials Project", "solid BaCr(PO₄)₂ from OQMD"]}, "unpaired_electrons": {"+1": 1, "0": 2, "-1": 3}, "capture_of_a_carrier": {"charge_before": 1, "captures": "electron", "zero_phonon_line_eV": 1.71, "relaxation_energy_eV": 0.4, "mean_phonon_energy_meV": 95, "huang_rhys_factor": null, "classical_barrier_to_nonradiative_capture_eV": null, "emission_peak_if_radiative_eV": 1.31, "emission_width_at_300_K_eV": 0.47}}, "ground_state": {"method": "r²SCAN", "program": "our DFT code", "energy_above_hull_meV_per_atom": 2, "magnetic_order": "none"}, "notes_on_the_results": {"notes": ["Aligned by the mean electrostatic potential, HSE06's valence-band top lies 1.03 eV below r²SCAN's, and its conduction-band bottom 0.32 eV above r²SCAN's, whose gap is 1.25 eV with the supercell's settings. Unless it is said below, a deep level stays put while those edges move, so its depth changes by that edge's shift.", "The formation energies and levels are from single points in our DFT code with r²SCAN, at the same k-point, on the structures that VASP relaxed: the perfect cell's and the defect's at charges of +2, +1, 0 and −1. The elements' energies are our DFT code's too, as the chemical potentials are. The structures, the spins, the orbitals that decide which states count and the relaxation that follows a capture are VASP's. So are r²SCAN's own gap and band edges above, and the energy by which the perfect crystal traps a carrier, which therefore compares only roughly with the energies here.", "At a charge of +1, with one unpaired electron and 69% of the atoms' spin on one Cr, it has 6 O at 1.85 to 1.88 Å, where Pd had 6 O at 1.96 to 1.99 Å. At a charge of 0, with two unpaired electrons and 90% of the atoms' spin on one Cr, it has 6 O at 1.86 to 1.94 Å, where Pd had 6 O at 1.96 to 1.99 Å. At a charge of −1, with three unpaired electrons and 97% of the atoms' spin on one Cr, it has 6 O at 1.93 to 1.98 Å, where Pd had 6 O at 1.96 to 1.99 Å.", "By these energies the crystal can't form from O₂ at 1000 K and 1 bar (−1.10 eV for O), so the growth that needs the least of that gas is taken, whether or not it is the best.", "At a charge of +1 the defect can capture an electron from the conduction-band bottom, which frees 1.71 eV. The atoms then move, by 1.3 amu^½ Å in mass-weighted distance, and give 0.40 eV to phonons, so the emission peaks at 1.31 eV. Of that relaxation, 0.22 eV is the correction for the cell's size, mostly for the ions' polarisation beyond it. The motion and its forces are only those within the cell. By the forces that set off that motion, the phonons' mean energy is 95 meV. That makes the band 0.46 eV wide at half its height in the cold, and 0.47 eV at 300 K. The classical barrier to capture and the Huang–Rhys factor are too sensitive to the small forces that were left on the initial structure to be given. Any error in HSE06's gap passes into these energies. Stiff modes rule the phonons' mean energy, so a Huang–Rhys factor made from it would be a lower bound. This isn't the light of a transition within Cr's own d or f shells, which wasn't calculated. The electron is taken from its band's edge, though by this method it first traps itself in this crystal, by 0.48 eV, which would lower the zero-phonon line by as much. In our tests in GaN, this method's emission peaks were 0.15 to 0.9 eV too low.", "At a charge of 0, −1 and −2 at least one starting structure didn't settle, or rearranged the whole cell, and is left out. Where Cr has a partly filled d or f shell, its levels are less sure, since r²SCAN misplaces such a shell. At a charge of +2 a state with two unpaired electrons lay lowest in PBEsol, but had some of its charge in a band. So the one that was kept, with no unpaired electrons, may be an excited state, and that charge more stable than it seems.", "With the Fermi level less than 0.85 eV above the valence-band top, or less than 0.67 eV below the conduction-band bottom, its energy is below zero, so it would form until it had pushed the Fermi level back.", "At a charge of +2, where it isn't stable, the last carriers may be the band's own, which only so small a cell holds near the defect. The level (+1/0) lies inside r²SCAN's own valence band, and would leave the gap if it moved with that edge to HSE06's. Only the nearest neighbours are listed, so longer bonds may be left out. In such a compound of Pd, HSE06's gap may be too wide as well as too narrow, and the levels' depths err with it. The edges' error also passes into the formation energies of charged states, and of those with a shallow or localised carrier."]}, "run_times": {"this_property": ["Our DFT code, r²SCAN single point (12 atoms, 64 k-points): 9 s on 4 vCPUs (Intel Xeon).", "Our DFT code, HSE06 single point with band energies (12 atoms, 108 k-points, bands at 9 k-points): 4.3 min on 16 vCPUs (Intel Xeon).", "Our DFT code, r²SCAN single point with band energies (12 atoms, 108 k-points, bands at 4 k-points): 15 s on 4 vCPUs (Intel Xeon).", "Our DFT code, r²SCAN DFPT Γ-point phonons, permittivity and Born charges with their ground state (12 atoms, 96 k-points, further k-points of its own for the field's response): 31 s on 16 vCPUs (Intel Xeon).", "pydefect, finite-size charge corrections, 23 runs: 2 to 4 s each on 4 vCPUs, summing to 59 s.", "Our DFT code, r²SCAN single point, 5 runs (96 atoms, 1 k-point): from 54 s (charged cell) to 2.4 min on 4 vCPUs (Intel Xeon), summing to 8.0 min.", "Its runs, timed or not, include those on the perfect crystal, and any on an element, but not those behind its hull of competing phases."]}}